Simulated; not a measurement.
{"formula": "Ta2MoRh", "space_group": "Fm-3m", "property": "Bader charges", "method": {"name": "r²SCAN, with Bader's analysis of the density", "program": "our DFT code", "known_error": "In our tests on over 100 crystals, our DFT code's and VASP's mean charges of an element differed by 0.01 e in the median, and by about 0.3 e at most, in perchlorates, where our DFT code's match a calculation with all the electrons."}, "notes": ["A Bader charge is not an oxidation state: in a salt it's usually smaller, and in an alloy it also counts how the atoms share the space.", "Our own script averages the atoms' charges, and gives any maximum of the density on a bond between two like atoms of a non-metal or metalloid to those atoms.", "Electrons between the atoms, as in an electride, count as an atom's unless the density has a maximum there.", "The values leave out spin–orbit coupling."], "structure": {"cell": {"a": 6.376}, "sites": [["Ta", "8c", 0.25, 0.25, 0.25], ["Mo", "4a", 0, 0, 0], ["Rh", "4b", 0.5, 0.5, 0.5]], "relaxed_in": "r²SCAN", "starting_structure": "a calculated one from the Alexandria database"}, "values": {"mean_charges_e": {"Ta": 1.0, "Mo": -0.61, "Rh": -1.38}, "mean_basin_volumes_Å3": {"Ta": 14.3, "Mo": 17.6, "Rh": 18.6}}, "ground_state": {"method": "r²SCAN", "program": "our DFT code", "energy_above_hull_meV_per_atom": 57, "magnetic_order": "none"}, "run_times": {"this_property": ["Our DFT code, r²SCAN single point with Bader charges (4 atoms, 15×15×15 k-mesh): 13 s on 4 vCPUs (AMD EPYC)."]}}